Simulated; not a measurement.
{"formula": "YbOCl", "space_group": "R-3m", "property": "electronic permittivity and Born charges", "method": {"name": "HSE06 perturbation theory, with the ions held, on the structure from r²SCAN+rVV10, in its magnetic order", "program": "dft", "known_error": "In our tests of HSE06 on 15 magnetic insulators, beside four in which it gave no value or didn't finish, the electronic permittivity was typically 6% from the measured one, and no crystal's mean error was much over 10%, except in two compounds of Eu, whose values were 20 and 51% too high, but no tested crystal was made of layers or chains."}, "notes": ["The indices and the reflectance, at normal incidence, hold well below the gap and above the vibrations, and the polarisability is by Clausius and Mossotti's relation. A single permittivity is a mean over directions, and the single index and the reflectance follow from the mean electronic permittivity. The principal indices are listed lowest first, and the birefringence is their spread.", "Tensors have x along a and y in the plane of a and b, and a Born tensor is that of the atom at its site's listed position, with a row for each direction of the field.", "The structure's stability wasn't tested in HSE06.", "The values leave out spin–orbit coupling.", "The remaining notes are on the crystal's structure and ground state.", "r²SCAN binds trivalent Yb too weakly, by about 0.6 eV for each Yb atom beyond its usual error, and divalent YbCl₂ by 0.4, in our tests against measurement. It also puts Yb's filled 4f levels too high, which narrows the gap of a compound of divalent Yb or closes it.", "Beside the open 4f shell of trivalent Ce, Eu or Yb, the gap in r²SCAN+rVV10 usually opens at the 4f levels, and was 4 to 8 times too narrow in our tests on five oxides.", "r²SCAN+rVV10 can choose the wrong magnetic order, or give one to a crystal that really has none."], "caution": "Some of these results are doubtful; see the notes after them.", "structure": {"cell": {"a": 3.71, "c": 27.546}, "sites": [["Yb", "6c", 0, 0, 0.1157], ["O", "6c", 0, 0, 0.1968], ["Cl", "6c", 0, 0, 0.3872]], "relaxed_in": "r²SCAN+rVV10", "starting_structure": "a calculated one from the Materials Project"}, "values": {"electronic_permittivity": 3.36, "refractive_index": 1.83, "principal_refractive_indices": [1.772, 1.864, 1.864], "birefringence": 0.092, "reflectance_below_the_gap": 0.087, "electronic_polarisability_Å3_per_formula_unit": 5.76, "electronic_permittivity_tensor": [[3.47, 0, 0], [0, 3.47, 0], [0, 0, 3.14]], "born_charges_e": [{"site": "Yb", "mean": 3.36, "tensor": [[3.66, 0, 0], [0, 3.66, 0], [0, 0, 2.75]]}, {"site": "O", "mean": -2.27, "tensor": [[-2.48, 0, 0], [0, -2.48, 0], [0, 0, -1.83]]}, {"site": "Cl", "mean": -1.09, "tensor": [[-1.18, 0, 0], [0, -1.18, 0], [0, 0, -0.92]]}]}, "ground_state": {"method": "r²SCAN+rVV10", "program": "dft", "energy_above_hull_meV_per_atom": 0, "magnetic_order": "ferromagnetic", "kind_of_order_is_decided_in_this_method": false}, "notes_on_the_results": {"notes": ["Where the gap without exact exchange is narrow or closed, as it is here, HSE06's electronic permittivity can be far off.", "The remaining notes are on the crystal's structure and ground state.", "Only estimates put some other structures of this formula higher, so one may still be lower. They rest partly on a stored DFT result in the DFT code's r²SCAN, shifted by a fit to the scale of the DFT code's r²SCAN+rVV10, and partly on a structure that a learned potential relaxed, and DFT didn't.", "The magnetic order is undecided, since the lowest states are too close to rank with confidence.", "The gap depends on the order: in r²SCAN+rVV10 and on the same k-points, another state, with opposed spins and no net moment, has a gap that is 0.08 eV wider."]}, "run_times": {"this_property": ["HSE06 single point (6 atoms, 100 k-points, spin-polarised): 86 s on 16 vCPUs (AMD EPYC).", "HSE06 DFPT permittivity and Born charges with their ground state (6 atoms, 100 k-points, spin-polarised): 4.7 h on 32 vCPUs (Intel Xeon).", "Together these used 152 vCPU-hours."]}}